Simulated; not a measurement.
{"formula": "KYbSiS4", "space_group": "P2_1", "property": "relaxed structure and ground state", "method": {"name": "optB86b-vdW", "program": "VASP 6.6.1", "in_general": "The crystal is relaxed with density functional theory in VASP, a plane-wave PAW code, using optB86b-vdW, a nonlocal van der Waals functional, with spin. DFT starts from a learned potential's guess (PET-MAD or PET-OMat) where that lies near the starting structure, and from the starting structure too where the guess goes far. A few collinear magnetic orders are tried wherever a moment survives, and the relaxation keeps the starting symmetry unless such an order lowers it. All this is at 0 K, for perfectly ordered crystals, without zero-point energy, spin–orbit coupling or a Hubbard U. VASP gives the energies, forces and stresses, and our own optimiser moves the atoms and the cell, with the stress corrected for the finite cutoff.", "caveats": ["The ground state's runs didn't search the filling of the open d or f shell, so a state of lower energy, perhaps with a gap, may have been missed."]}, "notes": ["Yb's 4f electrons are in the valence. Functionals often place such levels poorly, and we haven't tested optB86b-vdW on them."], "caution": "Some of these results are doubtful; see the notes after them.", "structure": {"cell": {"a": 6.392, "b": 6.475, "c": 8.515, "beta": 108.22}, "sites": [["K", "2a", 0.2319, 0, 0.4359], ["Yb", "2a", 0.2669, 0.9715, 0.9461], ["Si", "2a", 0.2815, 0.5165, 0.1788], ["S", "2a", 0.0757, 0.5684, 0.9316], ["S", "2a", 0.0878, 0.5177, 0.3389], ["S", "2a", 0.4711, 0.2519, 0.7745], ["S", "2a", 0.482, 0.2456, 0.2079]], "relaxed_in": "optB86b-vdW", "starting_structure": "a measured one from the Crystallography Open Database", "before_relaxation": {"space_group": "P2_1", "cell": {"a": 6.316, "b": 6.557, "c": 8.571, "beta": 108.09}, "sites": [["K", "2a", 0.2301, 0, 0.4358], ["Yb", "2a", 0.2693, 0.9786, 0.9505], ["Si", "2a", 0.2821, 0.5157, 0.174], ["S", "2a", 0.0746, 0.5715, 0.931], ["S", "2a", 0.0833, 0.5148, 0.3298], ["S", "2a", 0.4751, 0.2507, 0.7815], ["S", "2a", 0.4825, 0.2515, 0.2002]]}}, "values": {"volume_Å3_per_atom": 23.91, "density_g_per_cm3": 3.66, "formation_energy_eV_per_atom": -1.336, "band_gap_eV": 0.0, "magnetic_order": "ferromagnetic", "net_spin_moment_μB_per_formula_unit": 0.95, "largest_atomic_spin_moment_μB": 0.55}, "measured": ["Measured at 298 K: a = 6.316 Å, b = 6.557 Å, c = 8.571 Å and β = 108.09° (Zeitschrift für Kristallographie - New Crystal Structures 220, 293, 2005; COD 8102900). The relaxed volume is 0.8% smaller. In the measured cell, the relaxed fractional coordinates put every atom within 0.08 Å of its measured place."], "notes_on_the_results": {"notes": ["Relaxed KYbSiS₄: space group P2_1, 14 atoms in the primitive cell, 23.91 Å³ per atom, 3.66 g/cm³", "Neighbours: K has 8 S at 3.16 to 3.51 Å [1 more S at 4.17 Å]. Yb has 7 S at 2.77 to 2.89 Å. Si has 4 S (1 at 2.11, 1 at 2.13 and 2 at 2.14 Å) [SiS₄ tetrahedron, angles 100 to 115°]. S1 has 1 Si at 2.13 Å, 2 Yb at 2.77 and 2.87 Å and 1 K at 3.16 Å. S2 has 1 Si at 2.11 Å, 1 Yb at 2.77 Å and 3 K (1 at 3.21, 1 at 3.29 and 1 at 3.51 Å). S3 and S4 have 1 Si at 2.14 Å, 2 Yb at 2.78 to 2.89 Å and 2 K at 3.25 to 3.43 Å. The shortest Yb–Si distance is 3.34 Å and K–Si 3.75 Å.", "DFT ends in this structure both from the starting structure and from a learned potential's guess.", "Formation energy: −1.336 eV per atom, from bcc K (space group Im-3m), fcc Yb (space group Fm-3m), Si (space group Fd-3m) and orthorhombic S₈ (space group Fddd).", "Magnetism: undecided, since the lowest states are too close to rank with confidence. One has opposed spins and no net moment, and the results here are for another, which is ferromagnetic, with a net moment of 0.95 μB per formula unit (μ₀M = 0.066 T). The moments within atomic spheres, whose radii are about 0.4 of each atom's shortest bond and so grow with it, are Yb 0.55, S1 0.05, S2 0.04, S3 0.06, S4 0.07 μB.", "This is the lowest state found from 11 collinear starts. On the structure relaxed from parallel spins, rougher runs with fewer k-points give the states these energies in meV per Yb, by the share of Yb–Yb pairs that are opposed: half at 4.30 Å, half at 4.99 Å and half at 7.98 Å, −2.1; parallel, 0; none at 4.30 Å, none at 4.99 Å and all at 7.98 Å, +1.1; all at 4.30 Å, all at 4.99 Å and all at 7.98 Å, +1.2. With each relaxed and with the full k-points, the best other state lies 1.4 meV per Yb higher. The list leaves out further states, from +2.9 up.", "Band gap (optB86b-vdW): none, so it is a metal. The density of states at the Fermi level, averaged over about 0.1 eV, is 0.96 per eV per atom. Its spin polarisation is 81%, in favour of the minority spin. It is on the verge of being a half-metal, and isn't counted as one: the majority spin has a gap of 3.16 eV, with the Fermi level within 0.05 eV of its lower edge."]}, "run_times": {"this_calculation": ["VASP, optB86b-vdW single point, 10 runs (14 atoms): from 2.6 min (18 k-points, spin-polarised, light settings) to 11 min (150 k-points, spin-polarised) on 16 vCPUs, summing to 47 min.", "VASP, optB86b-vdW single point, 9 runs (28 atoms, spin-polarised): from 6.5 min (40 k-points, light settings) to 47 min (75 k-points) on 32 vCPUs, summing to 2.3 h.", "The learned potential PET-OMat, finite-difference Hessian to precondition DFT's relaxation, 5 runs: from 9 s (14 atoms) to 17 s (28 atoms) on 4 vCPUs, summing to 60 s.", "VASP, optB86b-vdW relaxation, 3 runs (14 atoms, spin-polarised): from 23 min (24 k-points, 8 steps) to 2.0 h (60 k-points, 12 steps) on 16 vCPUs, summing to 3.2 h.", "VASP, optB86b-vdW relaxation, 2 runs (28 atoms, spin-polarised): 2.9 h (75 k-points, 5 steps) and 5.1 h (36 k-points, 8 steps) on 32 vCPUs (AMD EPYC).", "VASP, optB86b-vdW single point with band energies (14 atoms, 150 k-points, bands at 195 k-points, spin-polarised): 24 min on 16 vCPUs (AMD EPYC).", "Together these used 399 vCPU-hours."]}}